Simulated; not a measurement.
{"formula": "BaSrAs4", "space_group": "Pm", "property": "band gap", "method": {"name": "HSE06, without phonons or spin–orbit coupling", "program": "dft", "known_error": "In our tests HSE06 closed several narrow gaps, of up to 0.3 eV, and an optical one of 0.75 eV. A zero can also be false where the real crystal has a lower symmetry."}, "caution": "The crystal's structure or ground state is in some doubt; see the notes after the results.", "values": {"band_gap_eV": 0.0}, "structure": {"cell": {"a": 4.727, "b": 3.887, "c": 8.944, "beta": 98.73}, "sites": [["Ba", "1a", 0, 0, 0], ["Sr", "1b", 0.194, 0.5, 0.4472], ["As", "1a", 0.4349, 0, 0.7348], ["As", "1a", 0.6603, 0, 0.3326], ["As", "1b", 0.5467, 0.5, 0.1527], ["As", "1b", 0.7519, 0.5, 0.6924]], "relaxed_in": "r²SCAN+rVV10", "starting_structure": "a calculated one from the Open Quantum Materials Database"}, "ground_state": {"method": "r²SCAN+rVV10", "program": "dft", "energy_above_hull_meV_per_atom": 35, "band_gap_eV": 0.0, "magnetic_order": "none"}, "notes_on_the_results": {"notes": ["The bands touch, cross or nearly do, so any gap is under 0.05 eV.", "The band edges aren't followed once the gap has closed, so how far the bands overlap or have crossed is unknown.", "The remaining notes are on the crystal's structure and ground state.", "The ground state's bands, in r²SCAN+rVV10, touch or overlap only slightly, and that functional can close a real gap."]}, "run_times": {"this_property": ["HSE06 single point with band energies (6 atoms, 105 k-points, bands at 12 k-points): 41 s on 16 vCPUs (AMD EPYC)."]}}